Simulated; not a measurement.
{"formula": "K2AgBaBr5", "space_group": "Cmc2_1", "property": "electric field gradients and quadrupole couplings", "method": {"name": "r²SCAN+rVV10", "program": "dft", "known_error": "In our tests on 74 crystals, 83 quadrupole couplings of various elements lay typically 10% from the measured ones, and within 25% four times in five, though small ones can be far off."}, "notes": ["The gradients are for atoms at rest. Vzz is the tensor's principal value of largest size. A coupling is the size of eQVzz/h, for the isotope's tabulated quadrupole moment Q (Stone, IAEA, INDC(NDS)-0833, 2021). A site's number counts its element's sites in the structure's order.", "The remaining notes are on the crystal's structure and ground state.", "r²SCAN+rVV10 puts Cu's and Ag's filled d levels too high, so such a compound's gap is typically 1 to 2 eV too narrow, and can close."], "caution": "The crystal's structure or ground state is in some doubt; see the notes after the results.", "values": {"sites": {"K1": {"Vzz_1e21_V_per_m2": 0.64, "asymmetry": 0.06, "isotope": "39K", "quadrupole_coupling_size_MHz": 0.928, "highest_NQR_line_MHz": 0.464}, "K2": {"Vzz_1e21_V_per_m2": 0.89, "asymmetry": 0.56, "isotope": "39K", "quadrupole_coupling_size_MHz": 1.29, "highest_NQR_line_MHz": 0.68}, "Ag": {"Vzz_1e21_V_per_m2": 9.13, "asymmetry": 0.34}, "Ba": {"Vzz_1e21_V_per_m2": 2.11, "asymmetry": 0.2, "isotope": "137Ba", "quadrupole_coupling_size_MHz": 12.1, "highest_NQR_line_MHz": 6.07}, "Br1": {"Vzz_1e21_V_per_m2": 13.9, "asymmetry": 0.43, "Vzz_axis": "along a", "isotope": "79Br", "quadrupole_coupling_size_MHz": 104, "highest_NQR_line_MHz": 53.5}, "Br2": {"Vzz_1e21_V_per_m2": -4.11, "asymmetry": 0.2, "Vzz_axis": "at 73° to its shortest bond (to Ba)", "isotope": "79Br", "quadrupole_coupling_size_MHz": 30.7, "highest_NQR_line_MHz": 15.4}, "Br3": {"Vzz_1e21_V_per_m2": -2.76, "asymmetry": 0.12, "Vzz_axis": "at 78° to its shortest bond (to Ba)", "isotope": "79Br", "quadrupole_coupling_size_MHz": 20.6, "highest_NQR_line_MHz": 10.3}, "Br4": {"Vzz_1e21_V_per_m2": 4.95, "asymmetry": 0.07, "Vzz_axis": "along its bonds to Ag and Ba", "isotope": "79Br", "quadrupole_coupling_size_MHz": 36.9, "highest_NQR_line_MHz": 18.5}, "Br5": {"Vzz_1e21_V_per_m2": 14.0, "asymmetry": 0.12, "Vzz_axis": "along c (towards a neighbouring Ag)", "isotope": "79Br", "quadrupole_coupling_size_MHz": 104, "highest_NQR_line_MHz": 52.3}}}, "structure": {"cell": {"a": 4.609, "b": 19.232, "c": 13.56}, "sites": [["K", "4a", 0, 0.1108, 0], ["K", "4a", 0, 0.1182, 0.3745], ["Ag", "4a", 0, 0.4841, 0.2251], ["Ba", "4a", 0, 0.2016, 0.6808], ["Br", "4a", 0, 0.04, 0.6328], ["Br", "4a", 0, 0.2947, 1.0182], ["Br", "4a", 0, 0.3056, 0.3414], ["Br", "4a", 0, 0.366, 0.6834], ["Br", "4a", 0, 0.5005, 0.9167]], "relaxed_in": "r²SCAN+rVV10", "starting_structure": "a calculated one from the Alexandria database"}, "ground_state": {"method": "r²SCAN+rVV10", "program": "dft", "energy_above_hull_meV_per_atom": 50, "magnetic_order": "none"}, "notes_on_the_results": {"notes": ["By Löwdin's projections, Br1's p orbital along the axis of Vzz holds 1.79 electrons, and the two across it 1.87 each on average; Br4's p orbital along the axis of Vzz holds 1.83 electrons, and the two across it 1.90 each on average; Br5's p orbital along the axis of Vzz holds 1.83 electrons, and the two across it 1.94 each on average. These counts move charge from anions to cations, so they compare only between sites with like neighbours, and to about 0.03 electron. In our tests an imbalance of under 0.2 electron followed the gradient poorly.", "The remaining notes are on the crystal's structure and ground state.", "The crystal's relaxation moved far from the starting structure."]}, "run_times": {"this_property": ["r²SCAN+rVV10 single point with electric field gradients (18 atoms, 80 k-points): 28 s on 16 vCPUs (Intel Xeon).", "r²SCAN+rVV10 single point (18 atoms, 80 k-points): 39 s on 16 vCPUs (Intel Xeon).", "Together these used 18 vCPU-minutes."]}}